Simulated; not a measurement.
{"formula": "Zr2FeRu5B2", "space_group": "P4/mbm", "property": "magnetic ground state among collinear orders", "method": {"name": "r²SCAN", "program": "dft", "known_error": "On metals of V to Ni other than oxides and halides in our tests, it told rightly whether a magnet has a net moment or is an antiferromagnet in 82 of 96, made strong magnets' net moments 14% too large on average, and gave moments to 13 of 22 that have no magnetic order. Its competing phases and elements may have used any of our builds. Put on one zero, their energies agreed within 0.13 meV per atom in nine of ten, but about one magnetic run in fifty ended in another state."}, "notes": ["The moments are spins alone, and a site's is that within a sphere whose radius is about 0.4 of its atom's shortest bond.", "A label such as Ru2 counts that element's sites, in the structure's order.", "Plain r²SCAN's moments in the antiferromagnetic metals that we tested were about right where the measured ones are large, but 1 to 2 μB too high where those are about 2 μB or less. Plain r²SCAN also gives moments, small or large, to many metals that have no magnetic order."], "caution": "Some of these results are doubtful; see the notes after them.", "structure": {"cell": {"a": 9.285, "c": 3.065}, "sites": [["Zr", "4g", 0.1756, 0.6756, 0], ["Fe", "2a", 0, 0, 0], ["Ru", "2c", 0, 0.5, 0.5], ["Ru", "8j", 0.0706, 0.214, 0.5], ["B", "4g", 0.3757, 0.8757, 0]], "relaxed_in": "r²SCAN", "starting_structure": "a calculated one from the Materials Project"}, "values": {"magnetic_order": "antiferromagnetic", "kind_of_order_is_decided_in_this_method": true, "net_moment_μB_per_formula_unit": 0.0, "site_moments_μB": {"Fe": [3.12, -3.12], "Ru2": [0.13, -0.13]}, "list_of_orders": [{"order": "the ground state's order (spins opposed in none of the Fe–Fe pairs at 3.06 Å and all at 6.57 Å)", "energy_meV_per_magnetic_atom": -67}, {"order": "spins opposed in none of the Fe–Fe pairs at 3.06 Å and half at 6.57 Å", "energy_meV_per_magnetic_atom": -42}, {"order": "spins opposed in half of the Fe–Fe pairs at 3.06 Å and all at 6.57 Å", "energy_meV_per_magnetic_atom": -33}, {"order": "parallel spins", "energy_meV_per_magnetic_atom": 0}, {"order": "spins opposed in all of the Fe–Fe pairs at 3.06 Å and all at 6.57 Å", "energy_meV_per_magnetic_atom": 44}]}, "ground_state": {"method": "r²SCAN", "program": "dft", "energy_above_hull_meV_per_atom": 0}, "notes_on_the_results": {"notes": ["By their coarse meshes of k-points, the list's energies can be several meV off.", "Spins are parallel out to 6.13 Å, and opposed in all of the Fe–Fe pairs at 6.57 Å and in all at 7.25 Å. The spins form alternating (100) layers, 4.6 Å apart.", "This is the lowest state found from nine collinear starts. The list's distances and energies, per Fe, are from rougher runs with fewer k-points, on the structure relaxed from parallel spins. With the two compared states relaxed and with the full k-points, this state lies 64 meV per Fe below parallel spins. The list leaves out further states, from +16.6 up."]}}